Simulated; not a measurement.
{"formula": "SiC", "space_group": "F-43m", "property": "Seebeck coefficient against doping and temperature", "of": {"carriers": "holes"}, "method": {"name": "Boltzmann equation at a constant relaxation time, on r²SCAN's bands with spin–orbit coupling", "program": "The DFT code and BoltzTraP2 26.3.1", "known_error": "In our only tests with gaps over 1 eV in r²SCAN, on three oxides and TiCoSb, whose gaps reach 2.2 eV, it fell short of all 14 measured coefficients, typically by a third."}, "notes": ["BoltzTraP2 interpolated the bands from 262 k-points that symmetry leaves distinct, and misses further points near the edges by about 2 meV.", "Each mass is that of one parabolic band with as many holes and the same conductivity or Seebeck coefficient.", "While one sign of carrier conducts, the coefficient depends on how the relaxation time changes with energy, and not on its length. The second set of values has scattering in proportion to the density of states, which in doped crystals missed measurements by more, nearly always falling short, and sometimes had the wrong sign.", "Doping only moves the Fermi level in the static crystal's bands, which is crude at 10²¹ per cm³. Phonon drag and polarons are left out, and whether the crystal can be so doped or so heated isn't calculated.", "The remaining notes are on the crystal's structure and ground state.", "The gap in r²SCAN is typically 20 to 30% too narrow, by our tests."], "caution": "Some of these results are doubtful; see the notes after them.", "structure": {"cell": {"a": 4.356}, "sites": [["Si", "4a", 0, 0, 0], ["C", "4c", 0.25, 0.25, 0.25]], "relaxed_in": "r²SCAN", "starting_structure": "a measured one from the Crystallography Open Database"}, "values": {"net_doping_per_cm3": [1e+18, 1e+19, 1e+20, 1e+21], "seebeck_coefficient_microvolt_per_K": {"300 K": [636, 438, 244, 78], "600 K": [716, 518, 321, 137], "900 K": [764, 566, 368, 178]}, "seebeck_coefficient_with_scattering_by_density_of_states_microvolt_per_K": {"300 K": [593, 396, 208, 60], "600 K": [681, 483, 288, 111], "900 K": [729, 531, 334, 148]}, "conductivity_over_relaxation_time_1e18_per_ohm_m_s": {"300 K": [0.042, 0.42, 4.2, 41], "600 K": [0.041, 0.41, 4.1, 40], "900 K": [0.04, 0.4, 4.0, 39]}, "undoped_seebeck_coefficient_microvolt_per_K": {"900 K": -363}, "undoped_seebeck_coefficient_with_scattering_by_density_of_states_microvolt_per_K": {"900 K": -907}, "undoped_conductivity_over_relaxation_time_1e18_per_ohm_m_s": {"900 K": 0.00047}, "undoped_carriers_of_each_sign_per_cm3": {"900 K": 3600000000000000.0}, "fermi_level_below_the_valence_band_top_eV": {"300 K": [-0.13, -0.06, 0.0, 0.12], "600 K": [-0.3, -0.18, -0.06, 0.1], "900 K": [-0.5, -0.32, -0.14, 0.08]}, "conductivity_mass_in_electron_masses": {"300 K": [0.67, 0.67, 0.67, 0.69], "600 K": [0.69, 0.69, 0.69, 0.7], "900 K": [0.7, 0.7, 0.7, 0.71]}, "seebeck_mass_in_electron_masses": {"300 K": [3.0, 3.0, 3.0, 2.7], "600 K": [2.8, 2.8, 2.8, 2.7], "900 K": [2.7, 2.7, 2.7, 2.6]}, "highest_power_factor_over_relaxation_time_1e10_W_per_m_K2_s": {"300 K": 31, "600 K": 75, "900 K": 120}, "doping_at_that_power_factor_per_cm3": {"300 K": 3e+20, "600 K": 8e+20, "900 K": 1e+21}, "seebeck_coefficient_at_that_power_factor_microvolt_per_K": {"300 K": 150, "600 K": 150, "900 K": 178}, "gap_of_these_bands_eV": 1.71}, "ground_state": {"method": "r²SCAN", "program": "dft", "energy_above_hull_meV_per_atom": 0, "magnetic_order": "none"}, "notes_on_the_results": {"notes": ["The bands have a gap of 1.71 eV, against a gap of 1.71 eV without spin–orbit coupling.", "Within 0.3 eV of their top, the valence bands have maxima at Γ (one valley, shared by 3 bands).", "The undoped values hang on the gap, and the coefficient above all on the assumption that electrons and holes have the same relaxation time. At 900 K they hold only for a perfect crystal, since a real one's defects can outnumber so few carriers. At 900 K the coefficient can be tens of μV/K off, since the sums count no state over 18 kT from the Fermi level. At 300 and 600 K the gap is too wide for the sums to give them.", "The highest power factor is sought among the dopings of 10¹⁷ to 10²¹ per cm³ that give the coefficient the carriers' own sign, and leave the Fermi level within 0.5 eV of the gap. At 900 K it is still rising at one of those limits.", "The remaining notes are on the crystal's structure and ground state.", "One structure of this formula that might lie lower, SiC (space group R3m, with 98 atoms in its primitive cell), went uncalculated, so the energy above the hull may be too low."]}, "run_times": {"this_property": ["r²SCAN+SOC single point with band energies, 4 runs (2 atoms, 432 k-points): from 2 s (bands at 72 k-points) to 4 s (bands at 113 k-points) on 4 vCPUs, summing to 11 s.", "BoltzTraP2, band interpolation and Boltzmann transport (2 atoms, 8 bands, 262 irreducible k-points): 50 s on 4 vCPUs (AMD EPYC).", "BoltzTraP2, band interpolation and search for valleys (2 atoms, 8 bands, 262 irreducible k-points): 58 s on 4 vCPUs (AMD EPYC).", "Together these used 7.9 vCPU-minutes."]}}